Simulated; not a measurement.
{"formula": "Zr3Mn2Ni4", "space_group": "P-1", "property": "Bader charges", "method": {"name": "r²SCAN, with Bader's analysis of the density", "program": "our DFT code", "known_error": "In our tests on over 100 crystals, our DFT code's and VASP's mean charges of an element differed by 0.01 e in the median, and by about 0.3 e at most, in perchlorates, where our DFT code's match a calculation with all the electrons."}, "notes": ["Sites are numbered by element in the order of the structure's list, and are given only where an element's atoms differ by 0.05 e or more.", "A Bader charge is not an oxidation state: in a salt it's usually smaller, and in an alloy it also counts how the atoms share the space.", "Our own script averages the atoms' charges, and gives any maximum of the density on a bond between two like atoms of a non-metal or metalloid to those atoms.", "Electrons between the atoms, as in an electride, count as an atom's unless the density has a maximum there.", "The remaining notes are on the crystal's structure and ground state.", "r²SCAN can give a metal moments that are too large, or that the real one lacks, and can choose the wrong order."], "values": {"mean_charges_e": {"Zr": 1.32, "Mn": -0.16, "Ni": -0.91}, "charges_of_unlike_sites_e": {"Mn1": -0.24, "Mn2": -0.22, "Mn3": -0.09, "Ni1": -1.02, "Ni2": -0.86, "Ni3": -0.94, "Ni4": -0.88, "Ni5": -0.87}, "mean_basin_volumes_Å3": {"Zr": 14.6, "Mn": 13.9, "Ni": 15.1}}, "structure": {"cell": {"a": 5.016, "b": 4.973, "c": 12.206, "alpha": 89.2, "beta": 90.54, "gamma": 119.86}, "sites": [["Zr", "2i", 0.1522, 0.8333, 0.7887], ["Zr", "2i", 0.1676, 0.8325, 0.5395], ["Zr", "2i", 0.4875, 0.4979, 0.8738], ["Mn", "1a", 0, 0, 0], ["Mn", "1d", 0.5, 0, 0], ["Mn", "2i", 0.3371, 0.6671, 0.3331], ["Ni", "1c", 0, 0.5, 0], ["Ni", "1h", 0.5, 0.5, 0.5], ["Ni", "2i", 0.1701, 0.8365, 0.1673], ["Ni", "2i", 0.1638, 0.3342, 0.6645], ["Ni", "2i", 0.3373, 0.1664, 0.3348]], "relaxed_in": "r²SCAN", "starting_structure": "a calculated one from the Materials Project"}, "ground_state": {"method": "r²SCAN", "program": "our DFT code", "energy_above_hull_meV_per_atom": 33, "magnetic_order": "ferrimagnetic"}, "run_times": {"this_property": ["Our DFT code, r²SCAN single point with Bader charges (18 atoms, 360 k-points, spin-polarised): 6.9 min on 16 vCPUs (Intel Xeon)."]}}